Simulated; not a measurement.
{"property": "capture of carriers at a defect's level", "host": "monoclinic HfO₂", "formula": "HfO2", "space_group": "P2_1/c", "defect": "Sn on a site of Hf next to Ti on a site of Hf", "symbol": "Sn_Hf–Ti_Hf", "level": "(-2/-3)", "series": ["Capture at the levels of Sn_Hf–Ti_Hf in monoclinic HfO₂", "Capture at the (-2/-3) level of Sn_Hf in monoclinic HfO₂, alone and with a neighbouring defect", "Capture at the (-2/-3) level of Ti_Hf in monoclinic HfO₂, alone and with a neighbouring defect"], "method": "Every value is calculated by DFT, and not measured, in our plane-wave PAW DFT code. Each is under its method's name: the screened hybrid HSE06; DD-r²SCAN, which is r²SCAN with a share of 1/ε∞ = 0.22 of unscreened exact exchange; the middle-range hybrid HISS; or plain r²SCAN, whose gap is too narrow. The cell has 144 sites, on r²SCAN's lattice, with one mean-value k-point and smooth cutoffs centred on 510 eV (HSE06 and HISS) and 540 eV (DD-r²SCAN and r²SCAN). Each charge's start came from a search of many sites, shapes and spins in r²SCAN and HSE06, on an earlier build. HSE06 relaxed those starts. To find two states that a downhill path joins, one charge's structure is then given the other charge and relaxed. Each method relaxed both states at those spins, and followed each along the line through the minima, with closed shells kept unpolarised. Lower electronic states were searched for at both minima's structures, and not at the other points. The points take a looser SCF tolerance than the default, which moved a test's energy by under 0.2 meV. Where the carrier leaves its orbital on the defect, the difference of the two curves is extended as a straight line. Levels have Kumagai and Oba's correction (Phys. Rev. B 89, 195205), and count from that method's own band edges. The ions beyond the cell are added, as a second vibration that a point charge displaces, to the relaxation energies, Huang–Rhys factors, light, barriers and cross-sections. Cross-sections follow Alkauskas, Yan and Van de Walle (Phys. Rev. B 90, 075202), on each method's anharmonic curves. All take HSE06's electron–phonon coupling with the bands within 26 meV of the edge, uncorrected for the cell's charge, and a point charge's Sommerfeld factor at HSE06's harmonic mean mass. That analysis is by our own code. There is no spin–orbit coupling, dispersion term, vibrational entropy or narrowing of the gap by vibrations.", "lab_check": {"result": "This kind missed most of the marks that were set before it was compared with measurements. Only its levels passed. The figures are HSE06's, mostly for Si, Ge and GaN, and no gate oxide or silicon nitride was checked.", "levels": "Passed in HSE06 and DD-r²SCAN, and missed in the other two. 55 of 57 were found, and missed by 0.13 eV on average (10% of the gap), and by up to 0.67. DD-r²SCAN's missed by 0.13, HISS's by 0.18 and r²SCAN's by 0.28. Differences within a host missed by 0.14 eV, which is 90% of their mean size, though those over 0.2 eV had the right sign in 93% of pairs. The only three in oxides (Ga₂O₃ and ZnO) were all about 0.4 eV too shallow (34 to 71% of their depth). HSE06's gaps of GaN and AlN are 8% too narrow, and the other hybrids' 5 to 16% too wide. Oxides' gaps may be further off.", "relaxation_energies": "Missed. 20 were too large by 0.17 eV on average (53% of the measured mean), as an offset and not a factor, and the other hybrids' were larger still. In GaN about 0.07 eV of that comes from how the measured ones are defined. Changes within a host were good to 28%, and those over 0.1 eV had the right sign in 96% of pairs. Ten phonon energies were 37% too low, largely as they leave out the ions beyond the cell.", "light": "Missed. All 16 energies were too low, by 0.45 eV on average (17%; DD-r²SCAN's missed by 12% and HISS's by 11%) and by up to 1.3 in ZnO, though changes over 0.2 eV within a host all had the right sign. Ten widths in GaN were within 11% on average, but their order was unreliable.", "cross_sections": "Missed badly. 30 of 44 got a value. The 16 that release under three times their relaxation energy were off by a median factor of 10, and by up to 10⁵. The other 14 were off by a median factor of about 6,000, and by up to 10¹⁰ or more, nearly all too low, as were all 7 at attractive centres.", "barriers": "Missed. The cross-sections' own had a value for only 11, which missed by 0.02 eV on average, or as much as their size. Of the 16 classical barriers on the curves, 8 were under 0.1 eV, and the rest were 0.12 to 2.3 eV. So a high barrier or a small cross-section here doesn't show that the real capture is slow."}, "known_error": "A random sample, of 69 levels of 25 defects, was repeated in HSE06 in a cell about twice as large, at one k-point. In gaps over 2 eV the levels moved by 0.3% of the gap on average, the relaxation energies by 1.5% of their mean and the barriers by 5% of theirs. In narrower gaps those were 1.3%, 7% and 27%, the last mostly in a few cases. Cross-sections typically moved under twofold, but at worst by over 10⁵ (in Ge). By the later, fuller set of those repeats, about one in nine distances between the minima, and one in seven Huang–Rhys factors, moved by 10% or more. Searching 26 crossings in all coordinates changed their barriers by about 20% of their mean, and lowered 5 by over 0.1 eV. In a small cell, VASP's HSE06 repeated 172 sums of the two relaxation energies to 0.3% of their mean in the wider gaps, and to 0.5% in the narrower. In one more it ended in another electronic state, and was 55% higher. A barrier that rests on an extended curve is rough. Searching 61 defects again, with three times the random moves, found a lower state at 7 of their 183 stable charges (4%).", "definitions": "Q is the mass-weighted distance along the straight line from the higher charge's minimum (x = 0) to the lower's (x = 1). A charge's relaxation energy is its energy at the other's structure above its own minimum. Its phonon energy is from the cell's curvature along Q about that minimum, and its Huang–Rhys factor counts the phonons in its relaxation. A barrier on the curves is the least classical energy at which the two states meet, with the carrier at its band's edge. Tunnelling or a crossing off the line can make a real activation energy far lower, and a repulsive centre's field adds to it. Marcus's is (released − λ)²/4λ, for the mean relaxation energy λ, where the two are within twofold. A capture is inverted if it releases more than the final charge's relaxation energy. Light's energies are vertical ones, between the level and that band's edge. They're given where they lie in the gap and both charges keep the carrier on the defect, and don't show that it glows. A width is at half height, for a Gaussian. It takes one vibration along the line for all those in the cell, and so is narrower than they would give wherever soft and stiff ones both take part. A cross-section is for direct capture by many phonons alone, into one final structure, and is the coefficient over √(3kT/m), with the density-of-states mass. It leaves out capture through excited or hydrogen-like states, other vibrations, Auger capture and light, so a real one can be far larger. The carrier is taken to be in its band, though many oxides trap holes by themselves. A host's atom between the sites, with an empty site beside it, has sometimes just swung aside by about 1 Å, with its bonds whole. A small v is a vacancy.", "notes_with_values_in_HSE06_unless_they_name_another_method": ["In this host HSE06 traps a hole with no defect, about 0.11 eV from its band's edge. So a defect binds one only by as much as its level is deeper than that.", "Some of these results are doubtful; see the notes after them."], "band_gap_eV": {"HSE06": 5.72, "DD-r²SCAN": 6.58, "HISS": 6.58, "r²SCAN": 4.59}, "level_above_valence_band_eV": {"HSE06": 4.42, "DD-r²SCAN": 4.96, "HISS": 5.13, "r²SCAN": 3.71}, "distance_between_the_minima_u½Å": {"HSE06": 2.28, "DD-r²SCAN": 2.44, "HISS": 2.4, "r²SCAN": 2.26}, "longest_move_of_an_atom_Å": {"HSE06": 0.2, "DD-r²SCAN": 0.22, "HISS": 0.22, "r²SCAN": 0.2}, "part_of_each_relaxation_energy_from_ions_beyond_the_cell_eV": 0.28, "states": [{"charge": -2, "net_spin_μB": 2, "structure_in_HSE06": "One Sn lies on a 7-fold site of Hf, with 7 O at 2.05 to 2.55 Å. One Ti lies on a 7-fold site of Hf, with 7 O at 1.96 to 2.44 Å. Those two atoms are 3.76 Å apart.", "relaxation_energy_eV": {"HSE06": 1.18, "DD-r²SCAN": 1.24, "HISS": 1.3, "r²SCAN": 1.1}, "phonon_energy_meV": {"HSE06": 39, "DD-r²SCAN": 38, "HISS": 40, "r²SCAN": 37}, "Huang_Rhys_factor": {"HSE06": 26.0, "DD-r²SCAN": 29.0, "HISS": 29.0, "r²SCAN": 25.0}}, {"charge": -3, "net_spin_μB": 1, "structure_in_HSE06": "One Sn lies on a 7-fold site of Hf, with 7 O at 2.13 to 2.65 Å. One Ti lies on a 7-fold site of Hf, with 7 O at 1.92 to 2.59 Å. Those two atoms are 3.71 Å apart.", "relaxation_energy_eV": {"HSE06": 1.12, "DD-r²SCAN": 1.18, "HISS": 1.25, "r²SCAN": 0.99}, "phonon_energy_meV": {"HSE06": 37, "DD-r²SCAN": 36, "HISS": 37, "r²SCAN": 35}, "Huang_Rhys_factor": {"HSE06": 26.0, "DD-r²SCAN": 29.0, "HISS": 29.0, "r²SCAN": 23.0}}], "electron_capture": {"reaction": "Sn_Hf–Ti_Hf(-2) + e⁻ → Sn_Hf–Ti_Hf(-3)", "centre": "repulsive", "energy_released_eV": {"HSE06": 1.3, "DD-r²SCAN": 1.62, "HISS": 1.45, "r²SCAN": 0.88}, "barrier_on_the_curves_eV": {"HSE06": 0.01, "DD-r²SCAN": 0.05, "HISS": 0.01, "r²SCAN": 0.0}, "Marcus's_barrier_eV": {"HSE06": 0.0, "DD-r²SCAN": 0.03, "HISS": 0.01, "r²SCAN": 0.01}, "emitted_light_eV": {"HSE06": 0.18, "DD-r²SCAN": 0.44, "HISS": 0.2}, "absorbed_light_that_frees_the_carrier_eV": {"HSE06": 2.48, "DD-r²SCAN": 2.86, "HISS": 2.75, "r²SCAN": 1.97}, "direct_multiphonon_cross_section_at_300_K_cm²": {"HSE06": 3.4e-18, "DD-r²SCAN": 1.4e-18, "HISS": 3.5e-18, "r²SCAN": 3.6e-18}, "its_range_among_the_hybrids_in_decades": 0.4, "in_HSE06": {"coupling_eV_per_u½Å": 0.042, "coupling_taken_at": "Sn_Hf–Ti_Hf(-3)", "Sommerfeld_factor_at_300_K": 0.00016, "coefficient_at_300_K_cm³_per_s": 3.2e-11, "cross_section_cm²": {"150 K": 2.4e-19, "450 K": 1.1e-17}, "its_activation_energy_near_300_K_eV": 0.08}}, "hole_capture": {"reaction": "Sn_Hf–Ti_Hf(-3) + h⁺ → Sn_Hf–Ti_Hf(-2)", "centre": "attractive", "energy_released_eV": {"HSE06": 4.42, "DD-r²SCAN": 4.96, "HISS": 5.13, "r²SCAN": 3.71}, "barrier_on_the_curves_eV": {"HSE06": "over 2.5", "DD-r²SCAN": "over 2.5", "HISS": "over 2.5"}, "Marcus's_barrier_eV": {"HSE06": 2.33, "DD-r²SCAN": "over 2.5", "HISS": "over 2.5", "r²SCAN": 1.71}, "emitted_light_eV": {"HSE06": 3.24, "DD-r²SCAN": 3.72, "HISS": 3.83, "r²SCAN": 2.61}, "its_width_at_0_K_eV": {"HSE06": 0.56, "DD-r²SCAN": 0.56, "HISS": 0.58, "r²SCAN": 0.54}, "absorbed_light_that_frees_the_carrier_eV": {"HSE06": 5.54, "DD-r²SCAN": 6.14, "HISS": 6.37}, "doubts_on_the_cross_section": "In HSE06 the capture releases over three times its relaxation energy, where one vibration gives far too little, and other routes usually take over. An attractive centre often captures much faster through its hydrogen-like states.", "direct_multiphonon_cross_section_at_300_K_cm²": {"HSE06": "under 1e-24", "DD-r²SCAN": "under 1e-24", "HISS": "under 1e-24", "r²SCAN": "under 1e-24"}, "in_HSE06": {"coupling_eV_per_u½Å": 0.0041, "coupling_taken_at": "Sn_Hf–Ti_Hf(-2)", "Sommerfeld_factor_at_300_K": 45.0}}, "agreement_between_methods": {"the_level_lies": {"in the gap's upper half": "HSE06, DD-r²SCAN, HISS and r²SCAN"}, "the_lower_barrier_on_the_curves_is": {"the electron's": "HSE06, DD-r²SCAN, HISS and r²SCAN"}, "the_electron's_capture_is": {"inverted": "HSE06, DD-r²SCAN and HISS", "not inverted": "r²SCAN"}, "the_hole's_capture_is": {"inverted": "HSE06, DD-r²SCAN, HISS and r²SCAN"}, "range_of_λ_among_the_hybrids_as_percent_of_its_mean": 10}, "atoms_in_HSE06": {"orbital_that_takes_the_carrier": "By Löwdin's projections at x = 0.5 and one k-point, which can make like atoms differ, it has 50% on Sn1 (mostly s), 6% on O9 (mostly p) and 6% on O1 (mostly p), and 3% on the half of the atoms that is furthest from the defect.", "bonds_and_near_distances_that_change_most_Å_from_-2_to_-3": ["O10–Sn1 2.371 → 2.572", "O11–Sn1 2.431 → 2.622", "O9–Sn1 2.297 → 2.486", "O12–Ti1 2.437 → 2.592", "O13–Sn1 2.554 → 2.651", "O5–Sn1 2.142 → 2.236"], "columns": "atom | place at x = 0, in Å from the defect's middle | move to x = 1, in Å | moments at x = 0 and 1, in μB | Bader charges likewise", "nearest_atoms": ["Sn1 | -1.36 1.27 0.27 | 0.07 -0.02 -0.04 | 0.41 0.00 | 2.08 1.53", "Ti1 | 1.36 -1.27 -0.27 | -0.01 -0.02 -0.02 | 0.88 0.87 | 2.09 2.08", "O1 | 0.39 0.24 0.53 | 0.19 0.03 -0.01 | 0.07 0.01 | -1.33 -1.34", "O2 | -0.31 -2.37 -0.51 | -0.02 0.01 0.00 | 0.01 0.01 | -1.35 -1.36", "O3 | 0.63 -0.59 -2.10 | -0.01 -0.01 -0.02 | 0.01 0.01 | -1.34 -1.35", "O4 | -0.33 2.92 -0.51 | 0.01 0.10 0.00 | 0.07 0.00 | -1.35 -1.36", "O5 | -0.73 2.00 2.18 | 0.04 0.02 0.06 | 0.04 0.00 | -1.36 -1.36", "O6 | 2.95 -0.14 -1.19 | 0.01 -0.01 0.00 | 0.01 0.01 | -1.41 -1.41", "O7 | 2.02 -2.73 1.23 | 0.01 0.01 0.00 | 0.02 0.02 | -1.41 -1.41", "O8 | 2.47 -2.82 -1.42 | 0.00 0.00 0.00 | 0.01 0.01 | -1.40 -1.41", "O9 | -2.22 -0.21 -1.26 | -0.10 -0.12 -0.13 | 0.09 0.00 | -1.39 -1.39", "O10 | -2.67 -0.29 1.48 | -0.12 -0.09 0.05 | 0.05 0.00 | -1.39 -1.39", "O11 | -3.17 2.52 1.30 | -0.08 0.06 0.06 | 0.05 0.00 | -1.40 -1.40", "O12 | 2.62 -0.17 1.50 | 0.11 0.03 0.08 | 0.01 0.00 | -1.39 -1.39", "O13 | -2.73 2.48 -1.52 | -0.04 0.04 -0.06 | 0.04 0.00 | -1.39 -1.40"]}, "curves_in_HSE06": {"columns": "x | Q in u½Å | the cell's energy in eV above its own minimum, of Sn_Hf–Ti_Hf(-2) | of Sn_Hf–Ti_Hf(-3). Brackets mark a point that the curve leaves out, as one charge's electrons are changing their state there or before it, and a dash one that wasn't obtained.", "points": ["-2.03 | -4.62 | 3.185 | –", "-1.26 | -2.88 | 1.294 | (2.983)", "-0.79 | -1.81 | 0.582 | (2.257)", "-0.39 | -0.88 | 0.142 | 1.513", "0.00 | 0.00 | 0.000 | 0.832", "0.25 | 0.57 | 0.059 | 0.477", "0.50 | 1.14 | 0.233 | 0.213", "0.75 | 1.71 | 0.515 | 0.053", "1.00 | 2.28 | 0.897 | 0.000", "1.40 | 3.20 | 1.707 | 0.137", "1.85 | 4.21 | 2.830 | 0.590", "2.32 | 5.29 | 4.232 | 1.385", "2.83 | 6.46 | 5.926 | 2.580"]}, "host_crystal": {"primitive_cell_Å": ["5.1136 0.0000 -0.0068", "0.0000 5.1816 0.0000", "-0.8647 0.0000 5.2237"], "supercell_matrix": [[-1, 2, -1], [1, 2, 1], [2, -1, -1]], "nearest_image_Å": 12.4, "means_over_directions_in_r²SCAN": {"optical_permittivity": 4.55, "static_permittivity": 17.6, "mean_longitudinal_optical_phonon_meV": 83}, "masses_of_one_band_and_valley_in_HSE06": {"electron": {"density_of_states": 1.6, "harmonic_mean": 1.3}, "hole": {"density_of_states": 3.1, "harmonic_mean": 2.7}}}, "notes_on_the_results": {"notes_with_values_in_HSE06_unless_they_name_another_method": ["Sn_Hf–Ti_Hf(-2) is never the lowest charge (a negative U), by at least 0.25 eV: -1 and -3 are equal at 4.67 eV from the valence band's edge.", "In the search for starts Sn_Hf–Ti_Hf(-2) had another spin within 0.1 eV, so its spin is undecided.", "In r²SCAN the search's lowest Sn_Hf–Ti_Hf(-2) had a net spin of 0 μB, but that method's values here are at HSE06's spin.", "At the other charge's structure Sn_Hf–Ti_Hf(-2) has a lower electronic state than the one whose values are given: by 0.48 eV in r²SCAN (net spin 0 μB).", "In the search for starts this pair at -2 and -3 lay above its separated parts at every Fermi level, so there it isn't bound, and would last only while they can't move."]}, "run_times": ["HSE06 relaxation and search for lower electronic states in our DFT code, 3 runs (144 atoms): 56 to 61 s each on one H100.", "HSE06 in our DFT code: both charges' relaxations, the points of both curves, and the searches for lower electronic states (144 atoms): 533 s on one H100.", "HSE06 relaxation of the perfect supercell, and band edges in the primitive cell, in our DFT code (144 atoms): 19 s on one H200.", "HSE06 electron–phonon couplings with the band edges in our DFT code (144 atoms): 245 s on one H100.", "DD-r²SCAN in our DFT code: both charges' relaxations, the points of both curves, and the searches for lower electronic states (144 atoms): 652 s on one H100.", "DD-r²SCAN relaxation of the perfect supercell, and band edges in the primitive cell, in our DFT code (144 atoms): 17 s on one H200.", "HISS in our DFT code: both charges' relaxations, the points of both curves, and the searches for lower electronic states (144 atoms): 583 s on one H100.", "HISS relaxation of the perfect supercell, and band edges in the primitive cell, in our DFT code (144 atoms): 49 s on one H200.", "r²SCAN in our DFT code: both charges' relaxations, the points of both curves, and the searches for lower electronic states (144 atoms): 2,140 s on 32 vCPUs (AMD EPYC 9755).", "r²SCAN relaxation of the perfect supercell, and band edges in the primitive cell, in our DFT code (144 atoms): 20 s on 32 vCPUs (AMD EPYC)."]}